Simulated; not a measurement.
{"formula": "MnBrF", "space_group": "P2_1/m", "property": "altermagnetism and spin splitting", "method": {"name": "r²SCAN+U+rVV10 (U = 1.7 eV on Mn)", "program": "dft", "known_error": "Its classing of a given order agreed with a second analysis for all 137 antiferromagnets in our tests, so it is as sure as the calculated order and structure."}, "notes": ["These values belong to the calculated collinear order, which may well not be the real one, and another order would have others.", "The remaining notes are on the crystal's structure and ground state.", "In our tests on five chlorides and bromides, the gap in r²SCAN with a U was up to 1.5 eV too narrow. We have tested no fluoride, whose gap may be several eV too narrow.", "r²SCAN+U+rVV10 can choose the wrong magnetic order, or give one to a crystal that really has none."], "structure": {"cell": {"a": 5.931, "b": 3.627, "c": 6.157, "beta": 111}, "sites": [["Mn", "2e", 0.2357, 0.25, 0.4943], ["Br", "2e", 0.6827, 0.25, 0.7953], ["F", "2e", 0.8545, 0.25, 0.3674]], "relaxed_in": "r²SCAN+U+rVV10 (U = 1.7 eV on Mn)", "starting_structure": "a calculated one from the Alexandria database"}, "values": {"is_altermagnet": false, "largest_spin_moment_within_a_sphere_μB": 4.2}, "ground_state": {"method": "r²SCAN+U+rVV10", "program": "dft", "energy_above_hull_meV_per_atom": 55, "magnetic_order": "antiferromagnetic"}, "notes_on_the_results": {"notes": ["In the calculated order, spins are parallel out to 3.35 Å, and opposed in all of the Mn–Mn pairs at 3.60 Å and in none at 3.63 Å. The real crystal's pattern can be another.", "It isn't an altermagnet, since a translation takes one spin's atoms to the other's, which makes the two spins' bands the same at every k-point. None of the orders that were searched is one."]}}